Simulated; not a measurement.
{"formula": "MgFeTi(PO4)3", "space_group": "R3c", "property": "surface energy and band edges", "of": {"face": "(1 0 -1 4)", "terminations": ["O, with FeO at 0.37 Å beneath it as cut", "O, with TiO at 0.40 Å beneath it as cut"]}, "method": {"name": "r²SCAN+U (U = 2.5 eV on Fe and 1.4 eV on Ti) on a slab", "program": "dft"}, "notes": ["The cut isn't flat, but goes round some atoms.", "The slab's two sides differ, so its energy and stress are their means, and any pair of numbers is in the order of the terminations.", "With a U, the d or f electrons at a face may have several states, and no other was sought.", "The slab is bare and stoichiometric. A learned potential (PET-OMat) chose its cut.", "The remaining notes are on the crystal's structure and ground state.", "In our tests on oxides, the gap in r²SCAN with a U missed measured ones by 0.5 eV on average, and was about as often too wide as too narrow.", "r²SCAN+U can choose the wrong magnetic order, or give one to a crystal that really has none."], "caution": "Some of these results are doubtful; see the notes after them.", "structure": {"cell": {"a": 8.553, "c": 20.486}, "sites": [["Mg", "6a", 0, 0, 0.0004], ["Fe", "6a", 0, 0, 0.1425], ["Ti", "6a", 0, 0, 0.3541], ["P", "18b", 0.0383, 0.3702, 0.4139], ["O", "18b", 0.0032, 0.1913, 0.8085], ["O", "18b", 0.0175, 0.1809, 0.4237], ["O", "18b", 0.1447, 0.463, 0.3535], ["O", "18b", 0.166, 0.4824, 0.7397]], "relaxed_in": "r²SCAN+U (U = 2.5 eV on Fe and 1.4 eV on Ti)", "starting_structure": "a calculated one from the Materials Project", "slab": {"atoms": 180, "thickness_A": 21.1, "surface_cell": {"a": 8.55, "b": 12.01, "gamma": 90.0}}}, "values": {"mean_surface_energy_J_per_m2": null, "ionisation_energy_eV": null, "electron_affinity_eV": null}, "ground_state": {"method": "r²SCAN+U", "program": "dft", "energy_above_hull_meV_per_atom": 3, "magnetic_order": "antiferromagnetic"}, "notes_on_the_results": {"notes": ["As cut, the slab has an electric field inside, from a polar cut or from charge that passes between its sides, and it wasn't relaxed. Another termination of this face needn't have one. Such a field tilts a slab's levels, and makes its energy depend on its thickness. So its figures are unreliable, and none is given as a value.", "The cut breaks 3.9 Fe–O (2.07 Å), 3.9 Mg–O (2.12 to 2.16 Å) and 3.9 Ti–O (2.05 Å) bonds per nm², for the two new faces together."], "on_the_method": {"known_error": "None applies, since it gives no value."}}, "run_times": {"this_property": ["The learned potential PET-OMat, first guess at the structure, which DFT may not use (36 atoms): 17 s on 4 vCPUs (AMD EPYC).", "The learned potential PET-OMat, screening and relaxations of candidate slabs, 10 runs: from 9 s (at most 96 atoms) to 25 min (at most 200 atoms, 11 faces) on 16 vCPUs, summing to 54 min.", "r²SCAN+U single point, 18 runs (spin-polarised): from 18 s (36 atoms, 36 k-points) to 43 min (216 atoms, 4 k-points, cell with vacuum) on 16 vCPUs, summing to 3.3 h.", "r²SCAN+U single point, 2 runs (36 atoms, 36 k-points, spin-polarised): 2.2 to 3.0 min each on 4 vCPUs.", "r²SCAN+U single point, 4 runs (spin-polarised, cell with vacuum): from 15 min (180 atoms, 28 k-points) to 43 min (180 atoms, 35 k-points) on 32 vCPUs, summing to 1.7 h.", "r²SCAN+U single point with band energies (36 atoms, 16 k-points, bands at 1 k-point, spin-polarised): 25 s on 4 vCPUs (Intel Xeon).", "HSE06 single point (36 atoms, 16 k-points, spin-polarised): 94 s on 16 vCPUs (Intel Xeon).", "Together these used 123 vCPU-hours.", "These runs were for 6 cuts of its faces together."]}}